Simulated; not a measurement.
{"material": "amorphous SiO₂/largely crystalline HfO₂ with an oxide layer of 75% U and 25% Al", "family": "dipole layers between amorphous silica and largely crystalline hafnia", "design": {"dopant": "U", "codopant": "Al", "share": 25}, "added_cations_1e14_per_cm2": {"Al": 1.81, "U": 5.44}, "method": "Learned potentials made this structure. NEP89 quenched the two films, and PET-MAD relaxed them, and then, with every mass set to 25 u, melted the middle of the stack at 5000 K, held it at 3200 K for 4.5 ps, cooled it to 1400 K in 9 ps and then to 100 K, and relaxed it. r²SCAN at 500 eV (PAW, Γ point, dipole correction) then relaxed it for up to 12 steps, towards 0.12 eV/Å. Atoms tagged 0 stayed where the potentials put them, and those tagged 2 moved as one body. The undoped stacks' and crystalline oxides' values were calculated beforehand in the DFT code, with the same PAW files. A threshold shift is the vacuum step of a blank, which is the same stack with a layer of HfO₂, less this stack's.", "check_against_measurements": "This method missed its check: for six elements, differences between mean shifts were 0.32 V off, where 0.25 was allowed and predicting no change gives 0.44. That supports a large change's direction, and not its size. The other quantities are unchecked. Measured with Al alone, in other stacks: +40 mV for each 10¹⁴/cm² (Suarez-Segovia et al., IEEE Electron Device Letters), and +0.12 V for 0.56 nm of its oxide (Zheng et al., IEEE Transactions on Electron Devices, 2022). No measured shift was compared for U.", "limits": "There is no silicon channel, gate metal or fixed charge, and the layer was put at the interface by hand. The potentials have no explicit long-range electrostatics. PET-MAD's energies favour large dipoles more than r²SCAN's do, so it probably exaggerates differences between layers. The slab's free faces can set its gap. The melt's height is fixed by an assumed volume for each oxide, which the added thickness mostly repeats.", "note": "This is one small glass. Its step scatters from glass to glass by 0.6 to 1.2 V, depending on the layer, so only the mean of many is a prediction. A state's shares are as the DFT code divides it among the atoms, and another division would give other shares.", "zero_of_the_shifts": "The blank only adds HfO₂ to HfO₂, which should shift nothing, yet its vacuum step lies 0.26 ± 0.05 V from that of the stack with no layer, for an unknown cause. So the zero of these shifts is unsure by about that much, and those from the blank were mostly more negative than the measured ones. This layer's mean shift is negative from the blank and positive from the stack with no layer, so the calculation doesn't show which way it moves a threshold.", "threshold_shift_of_all_cells_V": {"mean": -0.113, "standard_error": 0.063, "cells": 118, "mean_from_the_stack_with_no_layer": 0.161}, "r2SCAN": {"vacuum_step_hafnia_less_silica_eV": 0.195, "slab_gap_eV": 0.55, "highest_filled_state_shares": {"O": 0.93, "Si": 0.0, "Hf": 0.07, "U": 0.0, "Al": 0.0}, "lowest_empty_state_shares": {"O": 0.11, "Si": 0.0, "Hf": 0.0, "U": 0.89, "Al": 0.0}, "threshold_shift_V": -0.649, "largest_force_left_eV_per_angstrom": 0.861, "dopants": {"Al": {"effective_coordination_number": 3.98, "oxygen_bond_angstrom": 1.768, "share_of_its_oxygens_on_Si": 0.12, "share_of_its_oxygens_on_Hf": 0.5}, "U": {"effective_coordination_number": 4.42, "oxygen_bond_angstrom": 2.012, "share_of_its_oxygens_on_Si": 0.24, "share_of_its_oxygens_on_Hf": 0.36}}, "Si_O_Si_bridges": 42, "oxygens_on_one_Si": 12, "O_O_bonds": 0}, "structure_from_the_learned_potentials": {"cell_angstrom": [10.5, 10.5, 30.0], "elements": "O O Si Si Si O O O Si O O Si O O Si O Si O Si Si O O O O O Si O Si O O O O Si O Si Si O O Si O O O O Si O O O O O O Si O O Si O O O O O O Si O Si O Si Si O O O Si Si O O O O O O O Hf O O Hf O Hf O Hf Hf O Hf O Hf Hf O O Hf O O O Hf O O O O O O Hf O O Hf O O Hf O O Hf O Hf O Hf O Hf Hf Hf O Hf O Hf O O O Hf O O O O O O O O O Hf O O Hf O O O O U O O O O O O U U O O U O Al O O Al U O U O O O O O", "tags": "11100011100110011011101000011110000000100010011110101111001111101011100022111121112122111221121122212221122111211111211112212211121212112211111211111111111111111111111111111", "positions_angstrom": [[8.297, 8.853, 10.504], [9.616, 0.548, 10.564], [0.737, 6.142, 11.1], [5.177, 0.056, 6.767], [10.236, 8.836, 7.153], [8.065, 0.122, 8.466], [0.485, 2.217, 14.636], [0.948, 2.334, 9.806], [7.113, 2.956, 10.67], [1.141, 4.42, 7.547], [4.697, 5.555, 5.587], [2.556, 5.608, 15.456], [2.016, 10.278, 17.017], [2.021, 5.082, 5.182], [1.091, 3.98, 5.98], [2.0, 0.107, 10.582], [4.807, 9.425, 12.302], [6.965, 6.523, 6.73], [9.024, 9.94, 9.572], [4.854, 4.832, 9.394], [1.278, 6.256, 9.548], [5.476, 10.496, 8.33], [7.975, 6.741, 9.099], [4.266, 1.364, 6.368], [8.49, 2.088, 6.738], [3.159, 6.142, 5.712], [2.283, 10.496, 5.397], [5.204, 0.675, 9.793], [10.281, 2.342, 12.182], [3.162, 1.849, 15.679], [4.95, 6.204, 10.282], [9.384, 10.019, 6.357], [2.674, 8.983, 5.91], [4.204, 9.258, 6.488], [2.622, 1.268, 6.38], [8.585, 3.684, 6.394], [8.774, 4.814, 7.574], [2.877, 6.382, 7.3], [2.244, 1.328, 9.521], [6.706, 0.15, 6.161], [2.934, 7.616, 5.029], [1.292, 8.655, 6.742], [7.09, 1.21, 18.445], [8.154, 0.487, 6.888], [1.854, 2.555, 5.802], [10.485, 1.685, 17.343], [3.257, 4.596, 9.149], [7.412, 3.646, 12.097], [5.832, 3.808, 10.164], [9.471, 7.399, 6.96], [6.53, 4.212, 13.349], [7.084, 4.106, 5.803], [7.182, 6.775, 11.608], [10.004, 2.128, 10.596], [6.49, 1.457, 10.433], [2.589, 1.845, 12.477], [10.009, 3.853, 5.548], [5.543, 4.683, 7.95], [4.976, 9.912, 10.775], [5.254, 6.511, 19.193], [8.31, 7.236, 10.584], [5.425, 5.282, 12.78], [2.218, 0.294, 12.19], [2.164, 1.002, 7.94], [5.6, 6.508, 11.75], [2.068, 5.464, 8.363], [0.915, 10.336, 13.042], [3.858, 1.64, 9.738], [9.419, 7.198, 15.194], [8.352, 6.4, 7.593], [6.032, 5.204, 6.477], [10.206, 9.215, 8.734], [9.39, 3.232, 23.327], [1.884, 10.093, 22.708], [2.076, 1.666, 21.253], [5.753, 10.263, 13.317], [5.6, 9.36, 20.215], [5.806, 10.258, 16.154], [3.326, 8.493, 23.157], [2.001, 2.769, 18.995], [10.123, 1.684, 21.351], [5.268, 6.902, 17.281], [9.968, 8.577, 24.971], [5.926, 3.538, 22.132], [1.914, 1.498, 24.633], [3.095, 1.457, 22.97], [8.884, 8.571, 19.741], [5.067, 5.623, 22.064], [8.682, 1.653, 19.6], [4.144, 3.275, 23.123], [8.701, 1.314, 23.122], [0.742, 10.452, 20.97], [3.182, 7.959, 21.196], [6.825, 4.649, 23.867], [6.036, 10.404, 22.052], [4.182, 3.617, 17.364], [9.781, 6.927, 23.086], [7.227, 7.64, 24.898], [5.952, 6.513, 23.946], [9.855, 8.183, 17.724], [9.895, 10.068, 22.832], [1.519, 3.449, 22.833], [1.995, 8.545, 24.787], [6.763, 2.078, 23.138], [7.597, 1.054, 21.105], [0.641, 6.819, 24.547], [1.738, 6.708, 22.848], [9.92, 3.311, 19.411], [8.83, 4.987, 19.83], [1.965, 7.556, 18.446], [1.907, 4.924, 24.856], [8.476, 8.8, 16.289], [5.031, 3.332, 20.026], [1.632, 4.948, 16.688], [3.538, 1.754, 19.783], [4.671, 1.326, 21.415], [8.734, 5.136, 23.088], [4.371, 8.729, 17.756], [0.94, 3.421, 20.771], [7.876, 6.784, 19.75], [1.638, 6.859, 20.682], [3.038, 5.069, 23.147], [0.526, 3.281, 24.527], [7.412, 6.744, 22.475], [8.397, 8.436, 23.493], [9.91, 1.316, 24.815], [6.028, 7.283, 20.9], [7.653, 4.325, 21.332], [6.43, 5.19, 17.022], [7.394, 10.23, 23.491], [5.837, 10.141, 18.352], [9.931, 5.107, 24.868], [2.389, 10.295, 19.639], [5.411, 8.284, 22.71], [7.773, 8.866, 21.338], [4.485, 1.138, 18.202], [3.956, 6.66, 24.208], [4.322, 10.417, 23.395], [9.165, 5.481, 17.072], [0.231, 8.395, 20.686], [1.429, 3.29, 13.114], [6.583, 2.458, 16.139], [7.589, 9.088, 18.114], [0.702, 10.166, 24.421], [1.03, 4.705, 11.742], [7.479, 4.864, 14.458], [9.266, 9.087, 13.104], [4.954, 7.833, 12.392], [9.596, 0.73, 13.885], [9.74, 10.447, 19.472], [9.662, 6.528, 11.075], [6.984, 7.422, 16.1], [3.295, 9.752, 12.771], [10.106, 4.967, 21.431], [2.462, 4.582, 14.239], [5.831, 3.359, 18.057], [6.04, 1.153, 14.853], [8.197, 0.063, 15.374], [2.356, 4.982, 20.988], [1.686, 1.781, 16.743], [3.938, 6.169, 16.008], [7.747, 5.744, 15.938], [7.99, 1.567, 13.471], [0.168, 5.979, 19.253], [2.703, 9.206, 18.241], [0.413, 6.515, 17.31], [8.663, 2.911, 10.049], [0.304, 8.132, 13.864], [5.662, 2.873, 13.78], [7.575, 3.597, 18.848], [1.251, 7.27, 12.199], [1.611, 6.985, 15.192], [10.439, 9.55, 15.28]]}, "structure_after_r2SCAN": {"cell_angstrom": [10.5, 10.5, 30.0], "elements": "O O Si Si Si O O O Si O O Si O O Si O Si O Si Si O O O O O Si O Si O O O O Si O Si Si O O Si O O O O Si O O O O O O Si O O Si O O O O O O Si O Si O Si Si O O O Si Si O O O O O O O Hf O O Hf O Hf O Hf Hf O Hf O Hf Hf O O Hf O O O Hf O O O O O O Hf O O Hf O O Hf O O Hf O Hf O Hf O Hf Hf Hf O Hf O Hf O O O Hf O O O O O O O O O Hf O O Hf O O O O U O O O O O O U U O O U O Al O O Al U O U O O O O O", "tags": "11100011100110011011101000011110000000100010011110101111001111101011100022111121112122111221121122212221122111211111211112212211121212112211111211111111111111111111111111111", "positions_angstrom": [[8.319, 8.832, 10.521], [9.596, 0.554, 10.56], [0.727, 6.204, 11.066], [5.177, 0.056, 6.767], [10.236, 8.836, 7.153], [8.065, 0.122, 8.466], [0.694, 2.154, 14.563], [0.949, 2.298, 9.851], [7.094, 2.883, 10.646], [1.141, 4.42, 7.547], [4.697, 5.555, 5.587], [2.224, 5.534, 15.547], [1.976, 10.092, 16.763], [2.021, 5.082, 5.182], [1.091, 3.98, 5.98], [2.022, -0.015, 10.451], [4.706, 9.308, 12.289], [6.965, 6.523, 6.73], [9.024, 9.935, 9.577], [4.839, 4.776, 9.383], [1.258, 6.287, 9.512], [5.476, 10.496, 8.33], [7.963, 6.731, 9.099], [4.266, 1.364, 6.368], [8.49, 2.088, 6.738], [3.159, 6.142, 5.712], [2.283, 10.496, 5.397], [5.182, 0.625, 9.808], [10.218, 2.429, 12.198], [3.731, 1.113, 15.218], [4.941, 6.137, 10.271], [9.384, 10.019, 6.357], [2.674, 8.983, 5.91], [4.204, 9.258, 6.488], [2.622, 1.268, 6.38], [8.585, 3.684, 6.394], [8.774, 4.814, 7.574], [2.877, 6.382, 7.3], [2.245, 1.296, 9.52], [6.706, 0.15, 6.161], [2.934, 7.616, 5.029], [1.292, 8.655, 6.742], [6.486, 0.886, 18.646], [8.154, 0.487, 6.888], [1.854, 2.555, 5.802], [11.216, 1.875, 17.235], [3.237, 4.566, 9.141], [7.342, 3.517, 12.107], [5.816, 3.737, 10.135], [9.471, 7.399, 6.96], [6.362, 3.978, 13.314], [7.084, 4.106, 5.803], [7.134, 6.753, 11.616], [9.98, 2.124, 10.62], [6.484, 1.384, 10.438], [2.497, 1.735, 12.354], [10.009, 3.853, 5.548], [5.543, 4.683, 7.95], [4.965, 9.856, 10.796], [4.673, 6.294, 19.37], [8.275, 7.214, 10.591], [5.362, 5.145, 12.733], [2.119, 0.173, 12.07], [2.164, 1.002, 7.94], [5.557, 6.416, 11.748], [2.068, 5.464, 8.363], [0.713, 10.218, 12.707], [3.857, 1.614, 9.754], [9.319, 7.596, 15.414], [8.352, 6.4, 7.593], [6.032, 5.204, 6.477], [10.206, 9.215, 8.734], [8.725, 2.931, 23.552], [1.219, 9.792, 22.933], [1.407, 1.265, 21.464], [5.721, 10.017, 13.371], [4.819, 9.235, 20.448], [5.762, 9.863, 16.284], [2.662, 8.192, 23.381], [1.71, 2.835, 19.546], [9.448, 1.364, 21.575], [4.886, 6.793, 17.519], [9.304, 8.275, 25.196], [5.309, 3.188, 22.414], [1.25, 1.197, 24.858], [2.431, 1.155, 23.195], [8.201, 8.233, 19.927], [4.47, 5.334, 22.251], [7.99, 1.437, 19.926], [3.479, 2.974, 23.347], [8.037, 1.012, 23.347], [0.035, 10.136, 21.181], [2.335, 7.688, 21.412], [6.161, 4.348, 24.092], [5.345, 10.141, 22.309], [3.601, 3.193, 17.179], [9.116, 6.625, 23.31], [6.563, 7.338, 25.123], [5.287, 6.212, 24.171], [8.997, 8.081, 17.874], [9.23, 9.767, 23.056], [0.855, 3.147, 23.058], [1.331, 8.243, 25.011], [6.094, 1.784, 23.473], [6.869, 0.836, 21.378], [-0.024, 6.518, 24.771], [1.073, 6.407, 23.073], [9.376, 2.992, 19.628], [8.28, 4.683, 20.038], [1.187, 7.594, 17.987], [1.242, 4.622, 25.081], [7.595, 8.665, 16.478], [4.517, 2.984, 19.992], [1.101, 5.054, 16.64], [2.855, 1.378, 19.991], [4.049, 1.188, 21.651], [8.07, 4.835, 23.312], [3.785, 8.507, 17.912], [0.397, 3.118, 21.008], [7.262, 6.419, 20.017], [0.787, 6.479, 21.076], [2.374, 4.768, 23.372], [-0.138, 2.98, 24.752], [6.77, 6.449, 22.703], [7.732, 8.135, 23.718], [9.246, 1.015, 25.04], [5.39, 6.958, 21.158], [7.105, 3.933, 21.543], [5.844, 4.895, 17.176], [6.73, 9.928, 23.716], [5.18, 9.866, 18.609], [9.266, 4.806, 25.092], [1.632, 10.07, 19.609], [4.747, 7.983, 22.934], [7.014, 8.587, 21.469], [3.802, 0.885, 18.255], [3.292, 6.358, 24.433], [3.658, 10.116, 23.619], [8.632, 5.317, 16.961], [-0.504, 8.129, 20.881], [1.439, 3.259, 12.991], [6.288, 2.158, 16.253], [6.6, 8.435, 18.326], [0.038, 9.865, 24.646], [1.108, 4.804, 11.739], [7.222, 4.564, 14.529], [9.138, 8.968, 13.214], [4.834, 7.71, 12.378], [9.578, 0.726, 14.095], [8.941, 10.184, 19.68], [9.615, 6.473, 11.099], [6.522, 7.057, 16.009], [3.208, 9.685, 12.742], [9.579, 4.819, 21.585], [2.345, 4.406, 14.411], [5.262, 3.01, 18.151], [5.955, 0.876, 14.882], [8.046, -0.107, 15.462], [1.747, 4.739, 21.305], [2.229, 1.542, 16.344], [3.528, 6.125, 16.237], [7.102, 5.361, 16.044], [8.008, 1.417, 13.43], [-0.461, 5.862, 19.297], [2.114, 9.089, 18.202], [-0.279, 6.489, 17.294], [8.641, 2.898, 10.033], [0.175, 8.116, 13.824], [5.558, 2.614, 13.74], [7.01, 3.328, 18.998], [1.171, 7.4, 12.118], [1.386, 6.898, 14.911], [10.645, 9.98, 15.074]]}, "run_times": ["melt and quench of 2 cells with the learned potential PET-MAD, 64 runs (173 atoms): 2,999 to 6,741 s each on 4 vCPUs (AMD EPYC, Intel Xeon).", "r²SCAN relaxation, 126 runs (173 atoms): 633 to 6,068 s each on 16 vCPUs (AMD EPYC, Intel Xeon).", "HSE06 single point, 4 runs (173 atoms): 687 to 966 s each on 16 vCPUs (AMD EPYC, Intel Xeon)."]}